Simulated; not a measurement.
{"formula": "TaCoZn", "space_group": "Cmcm", "property": "Bader charges", "method": {"name": "r²SCAN, with Bader's analysis of the density", "program": "our DFT code", "known_error": "In our tests on over 100 crystals, our DFT code's and VASP's mean charges of an element differed by 0.01 e in the median, and by about 0.3 e at most, in perchlorates, where our DFT code's match a calculation with all the electrons."}, "notes": ["A Bader charge is not an oxidation state: in a salt it's usually smaller, and in an alloy it also counts how the atoms share the space.", "Our own script averages the atoms' charges, and gives any maximum of the density on a bond between two like atoms of a non-metal or metalloid to those atoms.", "Electrons between the atoms, as in an electride, count as an atom's unless the density has a maximum there.", "The values leave out spin–orbit coupling.", "The remaining notes are on the crystal's structure and ground state.", "r²SCAN puts the magnetic metals Cr, Fe and Co too low in energy beside many of their compounds, so one that has been made can seem unstable, most of all where that element is among its competing phases."], "values": {"mean_charges_e": {"Ta": 1.2, "Co": -1.06, "Zn": -0.14}, "mean_basin_volumes_Å3": {"Ta": 14.3, "Co": 14.4, "Zn": 12.4}}, "structure": {"cell": {"a": 3.994, "b": 8.391, "c": 4.9}, "sites": [["Ta", "4c", 0, 0.2967, 0.25], ["Co", "4c", 0, 0.6099, 0.25], ["Zn", "4a", 0, 0, 0]], "relaxed_in": "r²SCAN", "starting_structure": "a calculated one from the Alexandria database"}, "ground_state": {"method": "r²SCAN", "program": "our DFT code", "energy_above_hull_meV_per_atom": 72, "magnetic_order": "none"}, "run_times": {"this_property": ["Our DFT code, r²SCAN single point with Bader charges (6 atoms, 1,080 k-points): 40 s on 4 vCPUs (AMD EPYC)."]}}